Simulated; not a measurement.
{"material": "amorphous Ti₉₁Ta₉ oxide", "family": "optical oxide films and glasses", "design": {"base": "Ti", "second": "Ta", "second_percent": 9, "third": null, "third_percent": 0, "fourth": null, "fourth_percent": 0}, "nominal_atomic_percent": {"O": 67.16, "Ta": 2.96, "Ti": 29.89}, "method": "The learned potential PET-MAD-S 1.6 cooled 6 melts of about 99 atoms (starting temperature 2800 to 3200 K) at 62 to 70 K/ps, with its pressure corrected to DFT's, to 45% of their starting temperature, and then to 300 K in a few ps. r²SCAN+rVV10 then relaxed each glass's atoms and volume at 0 K. Springs kept the hot anions from pairing. So fast a quench leaves more disorder than a real glass has, and the composition may really crystallise or unmix. VASP then calculated the cells in r²SCAN+rVV10 at one k-point, without spin. A learned potential proposes how the ions follow a strain or a field, and directions in which it slides are pinned. That can leave one cell's modulus a fifth too high. The moduli are Voigt's averages, an upper bound. Neighbours are counted within 1.32 times the cation's usual distance to its three nearest anions, and their means are over the cations. The mean bond length averages each kind of bond's median. The formation energy is from the elements' crystals and molecules, with no correction. The electrons' responses are plain r²SCAN's. The spectrum is of independent electrons on a finer mesh, with the empty bands raised by HSE06's shift. Tauc's line is fitted where α is 30,000 to 200,000 per cm, and no gap is given where it ends well below the cells' lowest transitions. The index is at 633 nm, from ε∞ in a finite field, with that spectrum's dispersion.", "check_against_measurements": {"summary": "Against measurements on dense films and bulk glasses of oxides and oxynitrides, this method's mean error, and its root-mean-square error in a change, were: density 1% low and 5% (45 cases); Young's modulus 18% low and 21% (29 cases); index 1% high and 3% (34 cases); dielectric constant κ 3% low and 37% (76 cases); Tauc gap 13% low and 23% (31 cases, and 1 with no value). Over amorphous materials of all sorts, they were 1% high and 2% for 50 bond lengths, and 1% high and 13% for 53 coordination numbers. No formation energy or thermal conductivity was compared.", "properties": {"density": {"bar": "met", "least_change_taken_as_resolved": "12%"}, "Young's modulus": {"bar": "missed, with an error in a change of 21% (23% among films), against a bar of 11% and 64% for predicting no change", "least_change_taken_as_resolved": "26%"}, "refractive index": {"bar": "missed, with an error in a change of 4.1% among films, against a bar of 3.5% and 19% for predicting no change", "least_change_taken_as_resolved": "7%"}, "dielectric constant κ": {"bar": "missed, with an error in a change of 37% (45% among films), against a bar of 15% and 90% for predicting no change", "least_change_taken_as_resolved": "57%"}, "Tauc gap": {"bar": "missed, with an error in a change of 23%, against a bar of 9% and 39% for predicting no change", "least_change_taken_as_resolved": "26%"}, "mean bond length": {"bar": "missed, with an error in a change of 2.7% among films, against a bar of 2% and 22% for predicting no change", "least_change_taken_as_resolved": "4%"}, "mean coordination number": {"bar": "missed, with an error in a change of 13% (15% among films), against a bar of 10% and 69% for predicting no change", "least_change_taken_as_resolved": "17%"}}}, "density_g_per_cm3": {"mean": 4.426, "standard_error": 0.052, "cells": 6}, "youngs_modulus_gpa": {"mean": 113.3, "standard_error": 4.929, "cells": 6}, "refractive_index": {"mean": 2.427, "standard_error": 0.019, "cells": 4}, "static_dielectric_constant": {"mean": 32.706, "standard_error": 2.058, "cells": 4}, "tauc_gap_ev": {"mean": 4.056, "standard_error": 0.025, "cells": 4}, "mean_coordination": {"mean": 5.656, "standard_error": 0.053, "cells": 6}, "mean_bond_length_angstrom": {"mean": 1.945, "standard_error": 0.003, "cells": 6}, "formation_energy_ev_per_atom": {"mean": -3.259, "standard_error": 0.006, "cells": 6}, "neighbours": {"O": {"Ta": {"number": 0.276, "median_distance_angstrom": 1.99}, "Ti": {"number": 2.489, "median_distance_angstrom": 1.94}}, "Ta": {"O": {"number": 6.111, "median_distance_angstrom": 1.99}}, "Ti": {"O": {"number": 5.61, "median_distance_angstrom": 1.94}}}, "spectrum": {"note": "Near and below the gap it includes the defect states that so fast a quench leaves.", "photon_energy_ev": [3.1, 3.6, 4.1, 4.6, 5.1, 5.6, 6.1, 6.6, 7.1], "epsilon_2": [0.0, 0.0, 0.084, 2.089, 5.845, 7.431, 7.428, 6.725, 6.278]}, "notes_on_the_results": {"remarks": ["HSE06's highest filled and lowest empty levels at Γ, which may be a defect's, lie 3.94, 4.23, 4.03, 3.86 eV apart in the cells. It puts the six levels on each side of the gap 1.18 eV further apart, on average, than r²SCAN does.", "Tauc's line is fitted to the cells' mean r²SCAN spectrum of independent electrons, raised by that much, where α is 30,000 to 200,000 cm⁻¹. α first reaches 10,000 cm⁻¹ at 4.20 eV and 100,000 cm⁻¹ at 4.50 eV.", "The cells' own indices are 2.445, 2.413, 2.468, 2.383, and those cells' mean density is 4.450 g/cm³."]}, "run_times": ["melt and quench on the learned potential PET-MAD-S 1.6, 6 runs (97 to 101 atoms): 7,285 to 7,803 s each on 4 vCPUs (AMD EPYC).", "r²SCAN+rVV10 relaxation in VASP, 6 runs (97 to 101 atoms): 778 to 4,375 s each on 16 vCPUs (AMD EPYC, Intel Xeon).", "r²SCAN response to a field in VASP, 4 runs (97 to 101 atoms): 805 to 1,742 s each on 16 vCPUs (AMD EPYC, Intel Xeon).", "r²SCAN+rVV10 force constants in VASP, 4 runs (97 to 101 atoms): 561 to 3,274 s each on 16 vCPUs (AMD EPYC, Intel Xeon).", "r²SCAN+rVV10 elastic constants in VASP, 6 runs (97 to 101 atoms): 1,169 to 2,412 s each on 16 vCPUs (AMD EPYC, Intel Xeon).", "HSE06 levels in VASP, 4 runs (97 to 101 atoms): 180 to 330 s each on 16 vCPUs (AMD EPYC, Intel Xeon).", "r²SCAN optical spectrum in VASP, 4 runs (97 to 101 atoms): 618 to 795 s each on 16 vCPUs (AMD EPYC, Intel Xeon)."]}